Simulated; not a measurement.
{"material": "amorphous BLaO₃ on GaN", "family": "amorphous insulators on GaN and silicon carbide", "design": {"channel": "GaN", "host": "La", "guest": "B", "share": 0.5, "nitrogen": 0}, "what": "one cell of amorphous BLaO₃", "formula": "La21B21O63", "method": "Quenched from the melt with the learned potential PET-MAD, which also gave the vibrations, and relaxed with its cell in r²SCAN (our DFT code). The gap with vibrations is from one snapshot, so its difference from the gap at rest is noisy. A gap is at Γ. It passes over one filled level for every 20 anions, and up to as many empty ones that are spread over fewer than ten atoms. The optical permittivity is from r²SCAN in VASP.", "check_against_measurements": {"summary": "Barriers for holes were compared with 18 photoemission values from three groups, mostly of simple oxides on GaN. A change of insulator within one group's values was 0.63 eV off, against 1.03 eV for predicting no change, but among the metal oxides alone it was hardly better than predicting no change. Barriers for electrons failed the same check (1.6 eV off, no better than no change), and oxynitrides, the interface's own dipole and the other properties are unchecked.", "properties": {"barrier for holes": {"bar": "missed, with an error in a change of 0.63 eV, where 0.5 was allowed and predicting no change gives 1.03", "least_change_taken_as_resolved": "0.65 eV"}}, "failed": {"barrier for electrons": "an error in a change of 1.63 eV, against a bar of 0.50 and 1.60 for predicting no change"}}, "known_limit": "Against 12 measured cases on GaN and SiC, ten of this method's conduction edges were within about 0.8 eV, as often high as low. MgO's was about 3 eV too low, and that of an oxide of Al and Ti 1.5 eV too high. So a change in the barrier for electrons between insulators was no better than predicting none.", "caveats": ["By our own rule, a cell is partly crystallised if its cations' strongest Bragg peak is over half a perfect crystal's. Glassy ones have 0.15 to 0.4 of it, and some lie between.", "The hybrid's gaps of these glasses can miss those of real films by about 2 eV either way. Silica's is 9.9 eV against a measured 8.9 (Afanas'ev and Stesmans, 2000), and MgO's barriers on GaN are 2.3 eV for holes and 0.1 for electrons, against a measured 1.2 and 2.8 (Supardan and colleagues, 2019)."], "quench_ps": 13.8, "partly_crystallised": false, "density_g_cm3": 4.396, "optical_permittivity_zz": 3.105, "gap_ev": {"r2scan": 4.8, "hse06": 5.596, "dielectric_dependent_pbe0": 7.011, "dielectric_dependent_pbe0_with_vibrations": 6.644}, "cations": {"B": {"anions_around": 3.0, "median_bond_angstrom": 1.374}, "La": {"anions_around": 7.095, "median_bond_angstrom": 2.499}}, "largest_force_left_ev_angstrom": 0.033, "structure_from_learned_potential": {"lattice_angstrom": [[11.6, 0.0, 0.0], [0.0, 11.6, 0.0], [0.0, 0.0, 11.6]], "sites_fractional": [["B", 0.6562, 0.1411, 0.2125], ["O", 0.3627, 0.3345, 0.1165], ["O", 0.1152, 0.6783, 0.0245], ["B", 0.5296, 0.9512, 0.2045], ["La", 0.6464, 0.8263, 0.8418], ["O", 0.6529, 0.4804, 0.3211], ["O", 0.7734, 0.1517, 0.2388], ["La", 0.7019, 0.7767, 0.5072], ["O", 0.9127, 0.3158, 0.5589], ["O", 0.2401, 0.59, 0.5972], ["O", 0.7594, 0.6919, 0.7237], ["O", 0.4935, 0.3823, 0.5455], ["O", 0.4126, 0.5595, 0.223], ["O", 0.4088, 0.2077, 0.6143], ["La", 0.0736, 0.9716, 0.5211], ["B", 0.8573, 0.7206, 0.2647], ["La", 0.9989, 0.8562, 0.8469], ["O", 0.8645, 0.2969, 0.1289], ["B", 0.3177, 0.6132, 0.2582], ["La", 0.4816, 0.3625, 0.2926], ["O", 0.8256, 0.8576, 0.9454], ["B", 0.5673, 0.9426, 0.6079], ["B", 0.1996, 0.4401, 0.3596], ["La", 0.9393, 0.6014, 0.0545], ["O", 0.5949, 0.2325, 0.182], ["O", 0.3552, 0.477, 0.9743], ["O", 0.533, 0.4408, 0.0801], ["La", 0.688, 0.3317, 0.0085], ["O", 0.3095, 0.9144, 0.8265], ["O", 0.5619, 0.9226, 0.4896], ["O", 0.1515, 0.1152, 0.1332], ["O", 0.6694, 0.9229, 0.6615], ["B", 0.9636, 0.7457, 0.5627], ["B", 0.9924, 0.8875, 0.2761], ["O", 0.0315, 0.0081, 0.7209], ["La", 0.167, 0.6891, 0.4353], ["O", 0.0383, 0.9723, 0.0296], ["O", 0.2785, 0.3543, 0.376], ["O", 0.9071, 0.2776, 0.3278], ["La", 0.1076, 0.2127, 0.3199], ["B", 0.3031, 0.9124, 0.9431], ["O", 0.9598, 0.9979, 0.2743], ["B", 0.6362, 0.5602, 0.4071], ["B", 0.0759, 0.0834, 0.0467], ["La", 0.0422, 0.1875, 0.7774], ["La", 0.2486, 0.9294, 0.193], ["O", 0.2232, 0.5425, 0.2988], ["B", 0.63, 0.1088, 0.928], ["O", 0.2207, 0.4539, 0.8284], ["O", 0.2653, 0.8116, 0.0016], ["La", 0.2944, 0.3871, 0.628], ["La", 0.3392, 0.7663, 0.6869], ["B", 0.3337, 0.4774, 0.8561], ["B", 0.4214, 0.4193, 0.0581], ["O", 0.0393, 0.7684, 0.6516], ["O", 0.5977, 0.6662, 0.9582], ["O", 0.0742, 0.1875, 0.5323], ["O", 0.8695, 0.5201, 0.7025], ["O", 0.2974, 0.727, 0.2718], ["O", 0.5647, 0.6518, 0.3967], ["O", 0.8962, 0.6103, 0.2624], ["O", 0.9666, 0.407, 0.9895], ["O", 0.5787, 0.0062, 0.9048], ["O", 0.5464, 0.8521, 0.1478], ["O", 0.4137, 0.4841, 0.7723], ["O", 0.9032, 0.8339, 0.514], ["O", 0.528, 0.7098, 0.6858], ["O", 0.0365, 0.1707, 0.9758], ["La", 0.6034, 0.5303, 0.6874], ["O", 0.2498, 0.8616, 0.5318], ["O", 0.2321, 0.2109, 0.823], ["La", 0.0704, 0.5606, 0.7225], ["La", 0.1993, 0.3114, 0.0022], ["O", 0.5705, 0.2089, 0.8951], ["O", 0.7529, 0.7582, 0.2971], ["La", 0.5871, 0.6598, 0.1819], ["O", 0.0924, 0.4313, 0.4042], ["O", 0.7334, 0.1216, 0.985], ["O", 0.0859, 0.8483, 0.3348], ["O", 0.7389, 0.556, 0.0548], ["O", 0.9303, 0.8043, 0.207], ["O", 0.5063, 0.2082, 0.4339], ["O", 0.0913, 0.3544, 0.6493], ["B", 0.1926, 0.7265, 0.9533], ["B", 0.9694, 0.3476, 0.0907], ["O", 0.6276, 0.0258, 0.209], ["O", 0.7073, 0.5569, 0.5047], ["La", 0.3914, 0.0322, 0.4625], ["O", 0.2135, 0.0526, 0.3718], ["B", 0.8449, 0.6185, 0.7589], ["O", 0.4646, 0.9692, 0.6617], ["B", 0.6674, 0.5725, 0.9588], ["B", 0.4788, 0.2646, 0.5336], ["La", 0.8812, 0.4645, 0.4324], ["B", 0.0241, 0.2909, 0.5695], ["O", 0.3282, 0.0044, 0.0084], ["O", 0.4318, 0.9837, 0.2618], ["O", 0.187, 0.7119, 0.8367], ["O", 0.9736, 0.6373, 0.5139], ["B", 0.8483, 0.2442, 0.2374], ["O", 0.9224, 0.6519, 0.8485], ["O", 0.0652, 0.346, 0.1567], ["La", 0.8231, 0.9712, 0.1052], ["La", 0.407, 0.1005, 0.8141], ["O", 0.672, 0.4891, 0.8744]]}, "structure_after_r2scan": {"lattice_angstrom": [[11.484, -0.312, -0.224], [-0.312, 11.704, 0.334], [-0.224, 0.334, 11.69]], "sites_fractional": [["B", 0.6464, 0.1374, 0.2077], ["O", 0.3653, 0.3423, 0.1222], ["O", 0.1233, 0.7097, 0.0189], ["B", 0.5043, 0.9595, 0.1989], ["La", 0.654, 0.8403, 0.8382], ["O", 0.6395, 0.4903, 0.3319], ["O", 0.7683, 0.146, 0.224], ["La", 0.6898, 0.7801, 0.509], ["O", 0.8844, 0.3589, 0.5602], ["O", 0.2208, 0.5841, 0.5816], ["O", 0.7647, 0.7021, 0.7449], ["O", 0.4847, 0.3878, 0.541], ["O", 0.3972, 0.5555, 0.2342], ["O", 0.3969, 0.2222, 0.6329], ["La", 0.0752, 0.9536, 0.5465], ["B", 0.8694, 0.7463, 0.267], ["La", 0.0113, 0.8405, 0.8623], ["O", 0.8707, 0.2954, 0.1217], ["B", 0.3023, 0.6078, 0.2573], ["La", 0.4712, 0.3632, 0.3041], ["O", 0.8408, 0.9071, 0.9228], ["B", 0.5621, 0.9484, 0.5929], ["B", 0.1771, 0.4435, 0.3566], ["La", 0.9663, 0.5852, 0.0751], ["O", 0.5894, 0.2343, 0.1944], ["O", 0.3626, 0.4724, 0.9633], ["O", 0.5319, 0.4652, 0.0954], ["La", 0.6719, 0.3438, 0.02], ["O", 0.4401, 0.8181, 0.836], ["O", 0.5516, 0.9214, 0.4783], ["O", 0.2099, 0.0978, 0.084], ["O", 0.6653, 0.927, 0.6494], ["B", 0.955, 0.7306, 0.5684], ["B", 0.007, 0.9273, 0.2679], ["O", 0.0784, 0.9904, 0.7365], ["La", 0.1388, 0.6941, 0.4103], ["O", 0.0691, 0.9479, 0.0392], ["O", 0.2597, 0.3675, 0.3885], ["O", 0.8721, 0.2941, 0.325], ["La", 0.0745, 0.2143, 0.3619], ["B", 0.3696, 0.838, 0.9203], ["O", 0.9928, 0.0418, 0.2612], ["B", 0.6248, 0.5683, 0.4139], ["B", 0.1064, 0.0621, 0.0366], ["La", 0.0514, 0.1682, 0.7765], ["La", 0.2621, 0.8902, 0.1385], ["O", 0.1967, 0.5419, 0.2833], ["B", 0.6311, 0.1327, 0.9128], ["O", 0.2175, 0.4474, 0.8207], ["O", 0.3235, 0.744, 0.9924], ["La", 0.2816, 0.3948, 0.6199], ["La", 0.3525, 0.7292, 0.6673], ["B", 0.3311, 0.4807, 0.8468], ["B", 0.4229, 0.4305, 0.062], ["O", 0.0139, 0.7574, 0.6684], ["O", 0.6521, 0.6905, 0.9932], ["O", 0.9988, 0.1895, 0.5612], ["O", 0.8449, 0.5206, 0.7415], ["O", 0.2884, 0.7212, 0.2666], ["O", 0.5548, 0.6571, 0.3959], ["O", 0.9473, 0.6591, 0.268], ["O", 0.011, 0.4053, 0.009], ["O", 0.5927, 0.0266, 0.8834], ["O", 0.4961, 0.8567, 0.151], ["O", 0.4055, 0.5084, 0.7607], ["O", 0.9089, 0.8155, 0.4982], ["O", 0.5426, 0.6947, 0.6454], ["O", 0.0289, 0.1394, 0.9832], ["La", 0.6157, 0.5237, 0.6947], ["O", 0.2387, 0.8438, 0.5284], ["O", 0.2372, 0.201, 0.8314], ["La", 0.053, 0.55, 0.7222], ["La", 0.2076, 0.2956, 0.0034], ["O", 0.5564, 0.223, 0.8913], ["O", 0.7568, 0.7277, 0.2928], ["La", 0.5723, 0.6708, 0.1867], ["O", 0.068, 0.4311, 0.3964], ["O", 0.7368, 0.1574, 0.9677], ["O", 0.1053, 0.8765, 0.3079], ["O", 0.7676, 0.5384, 0.0683], ["O", 0.9075, 0.8593, 0.2281], ["O", 0.4791, 0.2094, 0.449], ["O", 0.0695, 0.3501, 0.6587], ["B", 0.2139, 0.7079, 0.9459], ["B", 0.9882, 0.3299, 0.0998], ["O", 0.6099, 0.0253, 0.1933], ["O", 0.7013, 0.5654, 0.5096], ["La", 0.3745, 0.0218, 0.4468], ["O", 0.1923, 0.0891, 0.4551], ["B", 0.8385, 0.6223, 0.7903], ["O", 0.4629, 0.9833, 0.641], ["B", 0.6914, 0.5845, 0.9828], ["B", 0.461, 0.2701, 0.5432], ["La", 0.8577, 0.4806, 0.4103], ["B", 0.9801, 0.3019, 0.586], ["O", 0.3276, 0.9406, 0.9404], ["O", 0.4094, 0.999, 0.2493], ["O", 0.1962, 0.6953, 0.8318], ["O", 0.9667, 0.6224, 0.5302], ["B", 0.8362, 0.247, 0.2305], ["O", 0.921, 0.6462, 0.88], ["O", 0.076, 0.294, 0.1694], ["La", 0.8573, 0.021, 0.0718], ["La", 0.4064, 0.0914, 0.8012], ["O", 0.6576, 0.5134, 0.8963]]}, "run_times": ["r²SCAN and HSE06 on the channel's crystal in our DFT code (4 atoms): 11 s on 16 vCPUs (Intel Xeon).", "melt, quench and vibrations of the glass with PET-MAD, 6 runs (105 atoms): 2,543 to 3,599 s each on 4 vCPUs (AMD EPYC).", "r²SCAN relaxation of the glass in our DFT code, 6 runs (105 atoms): 509 to 1,582 s each on 16 vCPUs (AMD EPYC, Intel Xeon).", "levels of the glass in our DFT code, once with HSE06 and twice with dielectric-dependent PBE0, 6 runs (105 atoms): 310 to 677 s each on 16 vCPUs (AMD EPYC, Intel Xeon).", "melt and quench of the insulator on the channel with PET-MAD, 10 runs (292 atoms): 1,561 to 2,858 s each on 16 vCPUs (AMD EPYC).", "r²SCAN relaxation of the stack in our DFT code, 10 runs (382 atoms): 406 to 1,367 s each on 16 vCPUs (AMD EPYC, Intel Xeon)."]}